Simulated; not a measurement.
{"formula": "Y3RhIr2In2Sn", "space_group": "Amm2", "property": "electric field gradients and quadrupole couplings", "method": {"name": "r²SCAN", "program": "dft", "known_error": "These runs use's own PAW data, which differ from the ground state's."}, "notes": ["The gradients are for atoms at rest. Vzz is the tensor's principal value of largest size. A coupling is the size of eQVzz/h, for the isotope's tabulated quadrupole moment Q (Stone, IAEA, INDC(NDS)-0833, 2021). A site's number counts its element's sites in the structure's order.", "Spin–orbit coupling is left out, which can move the gradients at and beside Ir, In and Sn. In our tests it moved some heavy elements' by next to nothing, and Bi's in Bi₂Se₃ by over half.", "At Y1, Y2, Rh, In and Sn, a coarser mesh of k-points may change the gradient by up to a quarter, or by 0.04 × 10²¹ V/m² where it is small."], "caution": "Some of these results are doubtful; see the notes after them.", "values": {"sites": {"Y1": {"Vzz_1e21_V_per_m2": 3.43, "asymmetry": 0.77}, "Y2": {"Vzz_1e21_V_per_m2": -3.27, "asymmetry": 0.94}, "Rh": {"Vzz_1e21_V_per_m2": 5.96, "asymmetry": 0.18}, "Ir": {"Vzz_1e21_V_per_m2": 32.3, "asymmetry": 0.32, "Vzz_axis": "along a", "isotope": "191Ir", "quadrupole_coupling_size_MHz": 638, "highest_NQR_line_MHz": 324}, "In": {"Vzz_1e21_V_per_m2": -2.6, "asymmetry": 0.24, "isotope": "115In", "quadrupole_coupling_size_MHz": 48.5, "highest_NQR_line_MHz": 8.04}, "Sn": {"Vzz_1e21_V_per_m2": 0.7, "asymmetry": 0.5}}}, "structure": {"cell": {"a": 3.895, "b": 13, "c": 7.501}, "sites": [["Y", "2a", 0, 0, 0], ["Y", "4d", 0, 0.2046, 0.385], ["Rh", "2a", 0, 0, 0.5832], ["Ir", "4e", 0.5, 0.1647, 0.0935], ["In", "4e", 0.5, 0.128, 0.7183], ["Sn", "2b", 0.5, 0, 0.3358]], "relaxed_in": "r²SCAN", "starting_structure": "a calculated one from the Open Quantum Materials Database"}, "ground_state": {"method": "r²SCAN", "program": "dft", "energy_above_hull_meV_per_atom": 3, "magnetic_order": "none"}, "notes_on_the_results": {"notes": ["By Löwdin's projections in the DFT code, Ir's d orbitals hold 8.23 electrons, and dxy + dx²−y² − (dxz + dyz)/2 − dz² is −0.04, with z along the axis of Vzz. These counts move charge from anions to cations, so they compare only between sites with like neighbours, and to about 0.03 electron. A positive imbalance makes Vzz more positive, but uneven p orbitals, which aren't counted, often outweigh it.", "The gradient at Ir is less sure than the known error says.", "Where the asymmetry is near 1, Vzz's sign and axis say little."]}, "run_times": {"this_property": ["r²SCAN single point with electric field gradients (9 atoms, 2,112 k-points): 4.4 min on 4 vCPUs (Intel Xeon).", "r²SCAN single point with electric field gradients on a coarser k-mesh as a check (9 atoms, 1,040 k-points): 74 s on 4 vCPUs (Intel Xeon).", "r²SCAN single point (9 atoms, 480 k-points): 51 s on 4 vCPUs (AMD EPYC).", "Together these used 26 vCPU-minutes."]}}